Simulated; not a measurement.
{"formula": "Rb3TlBe2F8", "space_group": "P-3m1", "property": "spin–orbit splittings at the band edges", "method": {"name": "r²SCAN with spin–orbit coupling", "program": "dft", "known_error": "In our tests on 11 semiconductors with no atom heavier than tellurium, r²SCAN's split-off energies were typically 5% under the measured ones (in Carrier and Wei, arXiv:cond-mat/0403409), while its gaps are usually too narrow, and its spin splittings have had only one test against measurement (Sakano et al., arXiv:1205.3005)."}, "notes": ["The bands, and so the gap, were made self-consistent with spin–orbit coupling, with no atom moved.", "The crystal has an inversion, which with time reversal keeps every level twofold, so no band's spins are split.", "The remaining notes are on the crystal's structure and ground state.", "Without spin–orbit coupling, the gap in r²SCAN of a halide of Tl or Pb is typically about 10% too narrow.", "With spin–orbit coupling a gap in r²SCAN is usually too narrow, so it needn't be nearer the real one than the gap without."], "values": {"r²SCAN_gap_without_the_coupling_eV": 5.49, "r²SCAN_gap_with_the_coupling_eV": 5.19, "valence_top_at": "H", "conduction_bottom_at": "M", "valence_spin_splitting_meV": 0, "valence_spin_splitting_coefficient_α_eV_Å": 0, "conduction_spin_splitting_meV": 0, "conduction_spin_splitting_coefficient_α_eV_Å": 0}, "structure": {"cell": {"a": 5.843, "c": 8.386}, "sites": [["Rb", "1a", 0, 0, 0], ["Rb", "2d", "1/3", "2/3", 0.2845], ["Tl", "1b", 0, 0, 0.5], ["Be", "2d", "1/3", "2/3", 0.7911], ["F", "2d", "1/3", "2/3", 0.9725], ["F", "6i", 0.1887, 0.8113, 0.7254]], "relaxed_in": "r²SCAN", "starting_structure": "a calculated one, made by putting other elements into a structure from the Materials Project or the Crystallography Open Database and relaxing it with the learned potential PET-OMat"}, "ground_state": {"method": "r²SCAN", "program": "dft", "energy_above_hull_meV_per_atom": 45, "magnetic_order": "none"}, "notes_on_the_results": {"notes": ["Without the coupling, neither edge is a threefold level that lies clear of the other bands, so no split-off energy is given."]}, "run_times": {"this_property": ["r²SCAN+SOC single point with band energies (14 atoms, 48 k-points, with a search for the band edges over many further k-points): 11 s on 16 vCPUs (Intel Xeon)."]}}